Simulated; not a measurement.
{"formula": "MoMnCo", "space_group": "Imma", "property": "magnetic ground state among collinear orders", "method": {"name": "r²SCAN", "program": "dft", "known_error": "On metals of V to Ni other than oxides and halides in our tests, it told rightly whether a magnet has a net moment or is an antiferromagnet in 82 of 96, made strong magnets' net moments 14% too large on average, and gave moments to 13 of 22 that have no magnetic order. Its competing phases and elements may have used any of our builds. Put on one zero, their energies agreed within 0.13 meV per atom in nine of ten, but about one magnetic run in fifty ended in another state."}, "notes": ["The moments are spins alone, and a site's is that within a sphere whose radius is about 0.4 of its atom's shortest bond.", "r²SCAN puts the magnetic metals Cr, Fe and Co too low in energy beside many of their compounds, so one that has been made can seem unstable, most of all where that element is among its competing phases.", "Plain r²SCAN's moments in the antiferromagnetic metals that we tested were about right where the measured ones are large, but 1 to 2 μB too high where those are about 2 μB or less. Plain r²SCAN also gives moments, small or large, to many metals that have no magnetic order."], "caution": "Some of these results are doubtful; see the notes after them.", "values": {"magnetic_order": "antiferromagnetic", "kind_of_order_is_decided_in_this_method": true, "net_moment_μB_per_formula_unit": 0.0, "site_moments_μB": {"Mn": [2.74, -2.74]}, "list_of_orders": [{"order": "the ground state's order (spins opposed in all of the Mn–Mn pairs at 2.34 Å)", "energy_meV_per_magnetic_atom": -168}, {"order": "parallel spins (1.4 μB on Co)", "energy_meV_per_magnetic_atom": 0}, {"order": "spins opposed in all of the Mn–Mn pairs at 2.34 Å and half of the Co–Mn pairs at 2.37 Å (1.1 μB on Co)", "energy_meV_per_magnetic_atom": 3.4}]}, "structure": {"cell": {"a": 4.69, "b": 4.795, "c": 6.69}, "sites": [["Mo", "4e", 0, 0.25, 0.6283], ["Mn", "4c", 0.25, 0.25, 0.25], ["Co", "4a", 0, 0, 0]], "relaxed_in": "r²SCAN", "starting_structure": "a calculated one from the Alexandria database"}, "ground_state": {"method": "r²SCAN", "program": "dft", "energy_above_hull_meV_per_atom": 199}, "notes_on_the_results": {"notes": ["By their coarse meshes of k-points, the list's energies can be several meV off.", "Spins are opposed in all of the Mn–Mn pairs at 2.34 Å. The spins form alternating (101) layers, 1.9 Å apart.", "This is the lowest state found from 25 collinear starts. The list's distances and energies, per Mn, are from rougher runs with fewer k-points, on one structure close to the final one. With the two compared states relaxed and with the full k-points, this state lies 115 meV per Mn below parallel spins. The list leaves out further states, from +22 up."]}}